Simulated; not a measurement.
{"formula": "SrCuScSe2S", "space_group": "Cmcm", "property": "point defect", "of": {"defect": "F on S's site"}, "method": {"name": "r²SCAN supercell at one k-point, searched from several starting structures in PBEsol, corrected for its size, and set against HSE06's band edges", "program": "VASP 6.6.1, with our DFT code for the band edges and the permittivity, and pydefect 0.10.1 for the correction"}, "notes": ["Charges from +1 to −1 were calculated, in a supercell of 60 atoms whose images lie 9.9 Å apart. There, at one mean-value k-point, away from Γ, VASP relaxed eleven defect structures with PBEsol, and then, with r²SCAN, the best at each charge that the defect held. A relaxation stops, often at its first step in the second functional, once it is predicted to gain under 4 meV more in the first or 8 meV in the second, and that gain is counted. One that runs out of steps may have up to 50 meV left. The size correction (after Kumagai and Oba) uses a static permittivity of 14 to 21 by axis.", "F₂ is taken as no richer than at 1000 K and 1 bar, and all else is at 0 K.", "The remaining notes are on the crystal's structure and ground state.", "r²SCAN puts Cu's and Ag's filled d levels too high, so such a compound's gap is typically 0.6 to 1.1 eV too narrow, and can close."], "caution": "Some of these results are doubtful; see the notes after them.", "values": {"host_band_gap_eV": 1.62, "stable_charges": [1, -1], "further_charges_may_be_stable": true, "transition_levels": [{"charges": "+1/-1", "above_valence_band_eV": 1.56, "below_conduction_band_eV": 0.06}], "formation_energy_with_fermi_level_at_valence_band_top_eV": {"+1": 0.7, "-1": 3.81}, "formation_energy_with_fermi_level_in_mid_gap_eV": 1.51, "growth_for_these_energies": {"favours_the_defect": "most", "chemical_potentials_from_elements_at_0_K_eV": {"F": -4.44, "S": -1.22}, "in_equilibrium_with": ["elemental Cu", "solid SrSe from the Materials Project", "solid Sr₂ScF₇ from the Materials Project", "solid SrSc₂Se₄ (structure by analogy)"]}}, "structure": {"cell": {"a": 3.935, "b": 13.292, "c": 9.914}, "sites": [["Sr", "4c", 0, 0.2606, 0.25], ["Cu", "4c", 0, 0.5253, 0.25], ["Sc", "4a", 0, 0, 0], ["Se", "8f", 0, 0.3635, 0.5564], ["S", "4c", 0, 0.9319, 0.25]], "relaxed_in": "r²SCAN", "starting_structure": "a calculated one from the Open Quantum Materials Database"}, "ground_state": {"method": "r²SCAN", "program": "our DFT code", "energy_above_hull_meV_per_atom": 0, "magnetic_order": "none"}, "notes_on_the_results": {"notes": ["Aligned by the mean electrostatic potential, HSE06's valence-band top lies 0.49 eV below r²SCAN's, and its conduction-band bottom 0.15 eV above r²SCAN's, whose gap is 0.98 eV with the supercell's settings. Unless it is said below, a deep level stays put while those edges move, so its depth changes by that edge's shift.", "The level (+1/−1) takes more than one electron at once, but there the charge 0 lies 0.03 eV higher by a hydrogen-like estimate, so near that a negative U isn't shown.", "At a charge of +1, it has 1 Sc at 2.11 Å and 2 Sr at 2.64 Å, where S had 2 Cu at 2.33 Å, 2 Sc at 2.64 Å and 2 Sr at 3.01 Å (of which 2 Cu are now 3.18 Å away and 1 Sc is now 3.60 Å away), and lies 0.7 Å off the site. At a charge of −1, it has 1 Sc at 2.20 Å and 2 Sr at 2.39 to 2.42 Å, where S had 2 Cu at 2.33 Å, 2 Sc at 2.64 Å and 2 Sr at 3.01 Å (of which 2 Cu are now 2.87 to 3.02 Å away and 1 Sc is now 4.00 Å away), and lies 1.3 Å off the site, and one Cu atom has moved 1.1 Å off its site.", "At a charge of −1 the extra electrons spread widely from each of the search's usual starting structures that settled in PBEsol, whose conduction band lies too low. So four distorted starting structures were relaxed again at a k-point where that band lies 0.35 eV higher. The lowest structure that kept those electrons localised was relaxed in r²SCAN at the usual k-point, and kept them there too.", "The level (+1/−1) lies so near the conduction-band bottom that the charge −1 may not be stable. Only the nearest neighbours are listed, so longer bonds may be left out."], "on_the_method": {"known_error": "Twenty donors' levels were 0.15 eV from measured ones on average, but the seven deeper than 0.1 eV were 0.4 off and the worst 1.4; formation energies were 0.5 eV off for Schottky and Frenkel pairs, nearly all in halides, and a like calculation of neutral oxygen vacancies was 0.8 eV off."}}, "run_times": {"this_property": ["Our DFT code, r²SCAN single point (12 atoms, 48 k-points): 14 s on 4 vCPUs (Intel Xeon).", "Our DFT code, HSE06 single point with band energies (12 atoms, 81 k-points, bands at 1 k-point): 94 s on 16 vCPUs (AMD EPYC).", "Our DFT code, r²SCAN single point with band energies (12 atoms, 96 k-points, bands at 4 k-points): 33 s on 4 vCPUs (Intel Xeon).", "Our DFT code, r²SCAN DFPT Γ-point phonons, permittivity and Born charges with their ground state (12 atoms, 96 k-points, further k-points of its own for the field's response): 53 s on 16 vCPUs (AMD EPYC).", "pydefect, finite-size charge corrections, 11 runs: 2 to 3 s each on 4 vCPUs (AMD EPYC), summing to 29 s.", "Its runs, timed or not, include those on the perfect crystal, and any on an element, but not those behind its hull of competing phases."]}}